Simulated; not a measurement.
{"formula": "CaSnV2O8", "space_group": "C2/m", "property": "lattice thermal conductivity", "of": {"temperature_K": 300}, "method": {"name": "the phonons' Boltzmann equation with three-phonon, four-phonon and isotope scattering, and wave-like tunnelling between branches, on forces from r²SCAN", "program": "The DFT code, phono3py 4.13 and FourPhonon 1.3, with our own scripts for the force constants", "known_error": "In our test of r²SCAN near 300 K on 44 crystals that are bonded in three dimensions, it lay typically 13% above single crystals' measured values and 50% above polycrystals', and one in ten was off by a factor of 2."}, "notes": ["The crystal is taken as perfectly ordered, and any mixing of its elements on one kind of site, as in a solid solution, would usually lower the conductivity, and greatly if their masses differ widely.", "The conductivity is a mean over directions, for the perfect lattice as it is at 0 K, whether or not that survives to this temperature.", "The force constants were fitted to the forces in 118 randomly displaced supercells, with Born charges found by perturbation theory with r²SCAN.", "The strongest bonds set the cubic forces' share, which says little of a loosely held atom.", "The carriers' medians are weighted by the heat that each mode carries, and that of the free path needn't be the product of the other two. These medians follow whichever modes still carry the heat, so more scattering can raise them.", "Branches are counted from the lowest at each wavevector.", "The phonons' mesh has 630 wavevectors, and a listed mode's share of the heat is that of all its equivalent wavevectors together. The modes nearest Γ also stand for the longer waves that the mesh misses, so their shares, and those of the lowest frequencies, depend on the mesh.", "Tunnelling between branches is in the conductivity, and is left out of the shares of the heat and of the medians.", "An element's sites are numbered in the order in which the structure lists them.", "Wavevectors q are in the reciprocal axes of the conventional cell.", "The values leave out spin–orbit coupling.", "The remaining notes are on the crystal's structure and ground state.", "In our tests on thirteen oxides of pentavalent V, the gap in r²SCAN was from 13% narrower than the measured one to 30% wider, and more often wider."], "values": {"conductivity_W_per_m_K": 4.7, "conductivity_by_axis_W_per_m_K": {"a": 3.6, "b": 6.4, "c": 4.0}, "principal_conductivities_W_per_m_K": [3.4, 4.3, 6.4], "isotopically_pure_conductivity_W_per_m_K": 4.7, "conductivity_in_100_nm_grains_W_per_m_K": 3.4, "conductivity_by_axis_within_one_100_nm_grain_W_per_m_K": {"a": 2.6, "b": 4.6, "c": 3.0}, "frequency_below_which_heat_is_carried_in_100_nm_grains_cm-1": {"50%": 77, "90%": 272}, "percent_of_heat_by_the_lowest_three_branches_in_100_nm_grains": 65, "lattice_thermal_diffusivity_mm2_per_s": 2.2, "isochoric_heat_capacity_MJ_per_m3_K": 2.14, "heat_carriers": {"median_free_path_nm": 23, "median_speed_km_per_s": 2.8, "median_lifetime_ps": 7.3, "percent_of_heat_capacity_that_carries_half_the_heat": 1.2}, "frequency_below_which_heat_is_carried_cm-1": {"50%": 59, "90%": 214}, "percent_of_heat_by_frequency_cm-1": {"0 to 50": 36, "50 to 100": 36, "100 to 150": 11, "150 to 200": 5, "200 to 250": 3, "250 to 300": 2, "300 to 350": 2, "over 350": 5}, "percent_of_heat_by_branch": {"1": 22, "2": 25, "3": 27, "4": 4, "5": 3, "6": 2, "7 to 36": 17}, "modes_that_carry_the_most_heat": [{"branch": 3, "at": "q = (0, 1/9, 0)", "equivalent_wavevectors": 2, "frequency_cm-1": 46, "speed_km_per_s": 6.8, "lifetime_ps": 32, "percent_of_heat": 4.2}, {"branch": 3, "at": "q = (1/5, 1/9, 0)", "equivalent_wavevectors": 4, "frequency_cm-1": 58, "speed_km_per_s": 6.1, "lifetime_ps": 16, "percent_of_heat": 3.5}, {"branch": 3, "at": "q = (1/5, 0, 0)", "equivalent_wavevectors": 2, "frequency_cm-1": 39, "speed_km_per_s": 5.4, "lifetime_ps": 23, "percent_of_heat": 2.5}, {"branch": 3, "at": "q = (0, 1/9, 1/7)", "equivalent_wavevectors": 4, "frequency_cm-1": 59, "speed_km_per_s": 6.0, "lifetime_ps": 12, "percent_of_heat": 2.3}, {"branch": 2, "at": "q = (0, 0, 1/7)", "equivalent_wavevectors": 2, "frequency_cm-1": 25, "speed_km_per_s": 3.5, "lifetime_ps": 49, "percent_of_heat": 1.9}, {"branch": 2, "at": "q = (0, 1/9, 0)", "equivalent_wavevectors": 2, "frequency_cm-1": 23, "speed_km_per_s": 3.5, "lifetime_ps": 54, "percent_of_heat": 1.9}, {"branch": 2, "at": "q = (0, 1/9, 1/7)", "equivalent_wavevectors": 4, "frequency_cm-1": 31, "speed_km_per_s": 3.2, "lifetime_ps": 33, "percent_of_heat": 1.8}, {"branch": 3, "at": "q = (0, 0, 1/7)", "equivalent_wavevectors": 2, "frequency_cm-1": 37, "speed_km_per_s": 5.1, "lifetime_ps": 20, "percent_of_heat": 1.6}], "heat_capacity_weighted_anharmonic_linewidth_percent_of_frequency": 2.2, "cubic_forces_at_classical_thermal_displacements_percent_of_harmonic": 15, "four_phonon_percent_of_heat_carrying_phonons_scattering": 9, "tunnelling_percent_of_conductivity": 6}, "structure": {"cell": {"a": 8.543, "b": 5.712, "c": 6.95, "beta": 90}, "sites": [["Ca", "2a", 0, 0, 0], ["Sn", "2c", 0, 0, 0.5], ["V", "4i", 0.3629, 0, 0.7299], ["O", "4i", 0.2358, 0, 0.5437], ["O", "4i", 0.2708, 0, 0.936], ["O", "8j", 0.0236, 0.2418, 0.2816]], "relaxed_in": "r²SCAN", "starting_structure": "a calculated one from the Open Quantum Materials Database"}, "ground_state": {"method": "r²SCAN", "program": "dft", "energy_above_hull_meV_per_atom": 2, "magnetic_order": "none"}, "notes_on_the_results": {"notes": ["The direction of the lowest principal value lies 30° from a.", "The conductivity would be 12% higher without four-phonon scattering, and 1% lower in the relaxation-time approximation.", "Our own correction for the longest sound waves, which phono3py's mesh samples poorly, gives 13% of the conductivity.", "The grains' walls are taken to scatter every phonon. The conductivity in grains includes 0.29 W/(m K) of tunnelling, which was calculated again with the walls' scattering added to the modes' widths. The values by axis within one grain include tunnelling.", "Tunnelling isn't calculated again for the mean values without four-phonon scattering and with one isotope of each element, but is held at 0.29 W/(m K).", "By the fitted force constants, the lowest optical mode at Γ is 99 cm⁻¹, moving the atoms mostly along b, with 50% of its kinetic energy on Ca and 46% on O (26% on O2 and 19% on O3); and the lowest mode of the waves that double the cell, at the zone-boundary point q = (1, 0, 0), is 40 cm⁻¹, with 34% of its kinetic energy on Sn, 33% on O (16% on O2 and 13% on O3) and 25% on Ca. A mode can be low because its atoms are heavy, so these shares needn't show which atom is held most loosely.", "A separate calculation of its harmonic spectrum, by frozen waves, found no imaginary mode at its own wavevectors."]}, "run_times": {"this_property": ["Drawing of randomly displaced supercells: 1 s on 4 vCPUs (AMD EPYC).", "r²SCAN single point, 76 runs: from 12 s (36 atoms, 6 k-points) to 27 s (48 atoms, 2×2×2 k-mesh) on 4 vCPUs (AMD EPYC), summing to 25 min.", "r²SCAN single point, 46 runs: from 8 s (60 atoms, 6 k-points) to 13 s (60 atoms, 2×2×2 k-mesh) on 16 vCPUs (AMD EPYC), summing to 7.9 min.", "r²SCAN DFPT permittivity and Born charges with their ground state (12 atoms, 48 k-points, further k-points of its own for the field's response): 10 s on 16 vCPUs (AMD EPYC).", "phono3py and FourPhonon, phonon Boltzmann transport with three-phonon scattering and randomly sampled four-phonon processes, after a fit of force constants to given forces (12 atoms, 630 three-phonon q-points): 6.6 min on 16 vCPUs (Intel Xeon).", "Together these used 5.6 vCPU-hours."]}}